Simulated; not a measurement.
{"formula": "BaSnOS", "space_group": "Pbcm", "property": "orbital make-up of the electronic states", "method": {"name": "r²SCAN+rVV10, with Löwdin's projections of the states", "program": "our DFT code", "known_error": "In our tests on 61 crystals, our DFT code and VASP agreed within 0.05 eV on a centre and 1 point on a share nine times in ten, but another choice of orbitals often changes a share by 10 to 60% of itself, and typically moves a centre by 0.1 eV, or by 0.3 for an early metal's d and 0.7 for a metal's p."}, "notes": ["Our DFT code projects the states on free atoms' orbitals, made orthogonal by Löwdin's method, and our own script averages over energy, so counts and shares are approximate.", "A shell's centre is the mean energy of the middle 80% of its filled states, over all its element's atoms, and its marks are the means around their 10% and 90% points. Its count includes its share of the bonds, so a formally empty shell has one too.", "What a shell has below the lowest energy that is counted, as in the 2s bands of N, O and F, is left out, so its count can be short.", "Energies are from the valence-band top, and states are counted down to −12 eV, or −17 for Ba 5p and Sn 5s. A shell may have gaps between its marks, so its centre is a mean and needn't be a level. Weight in a distant band can pull a mark far out, and the centre too.", "The shares of the highest filled and the lowest empty state are means over any states that are degenerate with them. Those within 0.3 eV can differ, since a flatter band nearby can outweigh that state.", "The rest of the states lies in shells that aren't named, such as most elements' outer s, or in no orbital, as between the atoms. Most metals' empty p shells aren't projected on, so their neighbours' counts and shares take in part of that weight.", "The empty d shell of Ba is projected on for the shares, and not for the counts.", "The d shell of Ba is wide enough to take in part of the neighbours' states, so its weight in the filled states can be too high.", "These states are calculated without spin–orbit coupling, which would split Ba 5p and Sn 5p.", "The remaining notes are on the crystal's structure and ground state.", "The gap in r²SCAN+rVV10 is typically 20 to 30% too narrow, by our tests."], "structure": {"cell": {"a": 5.634, "b": 12.519, "c": 5.863}, "sites": [["Ba", "4d", 0.1821, 0.1056, 0.25], ["Sn", "4d", 0.4049, 0.8324, 0.25], ["O", "4c", 0.4057, 0.25, 0], ["S", "4d", 0.3052, 0.4883, 0.25]], "relaxed_in": "r²SCAN+rVV10", "starting_structure": "a calculated one from the Open Quantum Materials Database"}, "values": {"filled_shells": {"Ba 5p": {"electrons_per_atom": 5.9, "centre_eV": -11.69, "lower_mark_eV": -12.4, "upper_mark_eV": -10.5}, "Sn 5s": {"electrons_per_atom": 1.5, "centre_eV": -4.56, "lower_mark_eV": -7.7, "upper_mark_eV": -0.2}, "Sn 5p": {"electrons_per_atom": 1.6, "centre_eV": -2.29, "lower_mark_eV": -5.4, "upper_mark_eV": -0.2}, "O 2p": {"electrons_per_atom": 5.1, "centre_eV": -3.0, "lower_mark_eV": -5.9, "upper_mark_eV": -1.2}, "S 3p": {"electrons_per_atom": 5.1, "centre_eV": -1.19, "lower_mark_eV": -3.3, "upper_mark_eV": -0.2}}, "shares_within_0.3_eV_of_the_valence_band_top_percent": {"S 3p": 49, "Sn 5p": 15, "O 2p": 13, "Sn 5s": 13, "Ba 5d": 6, "the rest": 3}, "shares_within_0.3_eV_of_the_conduction_band_bottom_percent": {"Sn 5p": 39, "Ba 5d": 26, "S 3p": 7, "O 2p": 5, "Sn 5s": 2, "the rest": 20}, "shares_of_the_highest_filled_state_percent": {"S 3p": 49, "Sn 5s": 20, "Sn 5p": 19, "O 2p": 6, "Ba 5d": 2, "the rest": 3}, "shares_of_the_lowest_empty_state_percent": {"Ba 5d": 39, "Sn 5p": 37, "O 2p": 8, "S 3p": 3, "the rest": 12}}, "ground_state": {"method": "r²SCAN+rVV10", "program": "our DFT code", "energy_above_hull_meV_per_atom": 65, "magnetic_order": "none"}, "notes_on_the_results": {"notes": ["The highest energy at which Ba 5p holds most of the states is −11.47 eV, and the next band begins 0.35 eV above that.", "The remaining notes are on the crystal's structure and ground state.", "The crystal's relaxation began in space group Pbca with 32 atoms in the primitive cell, and ended within 0.03 Å of the higher symmetry of space group Pbcm."]}, "run_times": {"this_property": ["Our DFT code, r²SCAN+rVV10 single point with density of states, 2 runs (16 atoms, 75 k-points, 500-point k-mesh for the density of states): 26 to 37 s each on 16 vCPUs (AMD EPYC).", "Of these, the runs added for the analysis of the shells (methods run: r²SCAN+rVV10) used 9.9 vCPU-minutes.", "Of these, the runs added for the analysis of the band edges (methods run: r²SCAN+rVV10) used 6.9 vCPU-minutes.", "A calculation may also rest on runs that weren't added for it."]}}